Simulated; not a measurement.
{"formula": "Zr6Pt7Ga16", "space_group": "Fm-3m", "property": "plasma frequency and Fermi velocity", "method": {"name": "r²SCAN", "program": "The DFT code and BoltzTraP2 26.3.1", "known_error": "In our tests on 28 metals, its plasma frequencies missed the measured ones by 13% in the median and were mostly too high, most of all in the magnets Fe and FeSn, at 1.7 and 2.6 times the measured."}, "notes": ["BoltzTraP2 interpolated the bands from 120 irreducible k-points. The sums over the Fermi surface are at 300 K, without spin–orbit coupling. The plasma frequency is Drude's, unscreened. All electrons are taken to have one mean free path λ, which isn't calculated. Correlations that make electrons heavier are left out."], "values": {"plasma_frequency_eV": 2.8, "rms_fermi_velocity_1e5_m_per_s": 4.2, "resistivity_times_mean_free_path_1e-16_ohm_m2": 30.2}, "structure": {"cell": {"a": 12.437}, "sites": [["Zr", "24e", 0.3013, 0, 0], ["Pt", "4a", 0, 0, 0], ["Pt", "24d", 0, 0.25, 0.25], ["Ga", "32f", 0.1227, 0.1227, 0.1227], ["Ga", "32f", 0.3459, 0.3459, 0.3459]], "relaxed_in": "r²SCAN", "starting_structure": "a calculated one from the Materials Project"}, "ground_state": {"method": "r²SCAN", "program": "dft", "energy_above_hull_meV_per_atom": 62, "magnetic_order": "none"}, "notes_on_the_results": {"notes": ["On their own k-mesh, these sums have 0.28 states per eV and atom at the Fermi level."]}, "run_times": {"this_property": ["r²SCAN single point with band energies, 7 runs (29 atoms, 5×5×5 k-mesh): from 13 s (bands at 16 k-points) to 1.9 min (bands at 320 k-points) on 16 vCPUs (AMD EPYC), summing to 7.2 min.", "BoltzTraP2, band interpolation and Boltzmann transport, 4 runs (29 atoms, 5 bands): from 3 s (16 irreducible k-points) to 4 s (120 irreducible k-points) on 4 vCPUs (AMD EPYC), summing to 14 s.", "Together these used 1.9 vCPU-hours."]}}